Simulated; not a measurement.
{"formula": "BaLaAuSe2S", "space_group": "Cmcm", "property": "infrared spectrum", "method": {"name": "r²SCAN+rVV10, from the harmonic vibrations at Γ and the Born charges, with the response to a field in r²SCAN", "program": "dft", "known_error": "In our tests of r²SCAN on 200 measured infrared and Raman lines of 41 crystals, half of the frequencies were within 1.6% and nine in ten within 7%, soft ones worst, but no intensity was compared with a measurement."}, "notes": ["By symmetry, the optical modes are 5Ag + 4B1g + B2g + 5B3g, seen in Raman spectra alone; 6B1u + 6B2u + 4B3u, seen in infrared spectra alone; and 2Au, seen in neither.", "Only a few kinds of bond are examined in naming a mode's motion, so it may also stretch others.", "The lines are at their harmonic, transverse frequencies. Stability away from Γ wasn't calculated. Intensities are areas, averaged over directions and for a mole of the formula as it's written. A relative one has the largest as 100, and is null where symmetry forbids the line. Brackets give the direction of the field that is absorbed. Only the main shares of the kinetic energy are given.", "The values leave out spin–orbit coupling.", "The remaining notes are on the crystal's structure and ground state.", "The gap in r²SCAN+rVV10 is typically 20 to 30% too narrow, by our tests."], "caution": "Some of these results are doubtful; see the notes after them.", "structure": {"cell": {"a": 4.298, "b": 13.997, "c": 10.786}, "sites": [["Ba", "4c", 0, 0.2602, 0.25], ["La", "4a", 0, 0, 0], ["Au", "4c", 0, 0.53, 0.25], ["Se", "8f", 0, 0.3543, 0.5596], ["S", "4c", 0, 0.9251, 0.25]], "relaxed_in": "r²SCAN+rVV10", "starting_structure": "a calculated one from the Open Quantum Materials Database"}, "values": {"infrared_active_lines": 16, "strongest_line_cm-1": 130, "its_intensity_km_per_mol": 337, "total_intensity_km_per_mol": 1628, "highest_polar_longitudinal_frequency_cm-1": 261, "lines": [{"frequency_cm-1": 9, "symmetry": "B3u (∥ a)", "relative_intensity": 2, "raman_active": false, "kinetic_energy": "Au 69%, Se 17%"}, {"frequency_cm-1": 16, "symmetry": "B1g", "relative_intensity": null, "raman_active": true, "kinetic_energy": "Au 99%"}, {"frequency_cm-1": 44, "symmetry": "Ag", "relative_intensity": null, "raman_active": true, "kinetic_energy": "Au 86%"}, {"frequency_cm-1": 53, "symmetry": "B1u (∥ c)", "relative_intensity": 2, "raman_active": false, "kinetic_energy": "Ba 32%, Se 28%, Au 20%"}, {"frequency_cm-1": 54, "symmetry": "B3g", "relative_intensity": null, "raman_active": true, "kinetic_energy": "Au 87%"}, {"frequency_cm-1": 55, "symmetry": "B2u (∥ b)", "relative_intensity": 0, "raman_active": false, "kinetic_energy": "Au 61%, La 17%"}, {"frequency_cm-1": 57, "symmetry": "Au", "relative_intensity": null, "raman_active": false, "kinetic_energy": "La 50%, Se 50%"}, {"frequency_cm-1": 65, "symmetry": "B1g", "relative_intensity": null, "raman_active": true, "kinetic_energy": "Ba 86%"}, {"frequency_cm-1": 69, "symmetry": "B3g", "relative_intensity": null, "raman_active": true, "kinetic_energy": "Ba 82%, Se 16%"}, {"frequency_cm-1": 70, "symmetry": "B1u (∥ c)", "relative_intensity": 0, "raman_active": false, "kinetic_energy": "La 52%, Au 37%"}, {"frequency_cm-1": 82, "symmetry": "Ag", "relative_intensity": null, "raman_active": true, "kinetic_energy": "Ba 89%"}, {"frequency_cm-1": 83, "symmetry": "B3u (∥ a)", "relative_intensity": 1, "raman_active": false, "kinetic_energy": "Ba 66%, La 28%"}, {"frequency_cm-1": 87, "symmetry": "B1u (∥ c)", "relative_intensity": 7, "raman_active": false, "kinetic_energy": "Ba 45%, La 29%, Se 25%"}, {"frequency_cm-1": 101, "symmetry": "B2u (∥ b)", "relative_intensity": 34, "raman_active": false, "kinetic_energy": "Ba 66%, Se 23%"}, {"frequency_cm-1": 117, "symmetry": "B2g", "relative_intensity": null, "raman_active": true, "kinetic_energy": "Se 100%"}, {"frequency_cm-1": 121, "symmetry": "B2u (∥ b)", "relative_intensity": 4, "raman_active": false, "kinetic_energy": "La 65%, Se 26%"}, {"frequency_cm-1": 122, "symmetry": "B1g", "relative_intensity": null, "raman_active": true, "kinetic_energy": "Se 88%"}, {"frequency_cm-1": 125, "symmetry": "Au", "relative_intensity": null, "raman_active": false, "kinetic_energy": "Se 50%, La 50%"}, {"frequency_cm-1": 130, "symmetry": "B1u (∥ c)", "relative_intensity": 86, "raman_active": false, "kinetic_energy": "Se 60%, La 33%"}, {"frequency_cm-1": 130, "symmetry": "B3u (∥ a)", "relative_intensity": 100, "raman_active": false, "kinetic_energy": "Se 52%, La 43%"}, {"frequency_cm-1": 131, "symmetry": "B3g", "relative_intensity": null, "raman_active": true, "kinetic_energy": "Se 85%"}, {"frequency_cm-1": 143, "symmetry": "Ag", "relative_intensity": null, "raman_active": true, "kinetic_energy": "Se 95%"}, {"frequency_cm-1": 161, "symmetry": "Ag", "relative_intensity": null, "raman_active": true, "kinetic_energy": "Se 79%", "motion": "stretches Au–Se"}, {"frequency_cm-1": 163, "symmetry": "B1u (∥ c)", "relative_intensity": 0, "raman_active": false, "kinetic_energy": "Se 60%, La 32%", "motion": "stretches Au–Se"}, {"frequency_cm-1": 164, "symmetry": "B2u (∥ b)", "relative_intensity": 49, "raman_active": false, "kinetic_energy": "La 52%, Se 44%"}, {"frequency_cm-1": 167, "symmetry": "B3g", "relative_intensity": null, "raman_active": true, "kinetic_energy": "Se 89%", "motion": "stretches Au–Se"}, {"frequency_cm-1": 173, "symmetry": "B2u (∥ b)", "relative_intensity": 0, "raman_active": false, "kinetic_energy": "Se 67%, La 26%", "motion": "stretches Au–Se"}, {"frequency_cm-1": 193, "symmetry": "B1g", "relative_intensity": null, "raman_active": true, "kinetic_energy": "S 96%", "motion": "stretches Au–S"}, {"frequency_cm-1": 195, "symmetry": "B3u (∥ a)", "relative_intensity": 68, "raman_active": false, "kinetic_energy": "S 95%", "motion": "stretches Au–S"}, {"frequency_cm-1": 221, "symmetry": "B2u (∥ b)", "relative_intensity": 34, "raman_active": false, "kinetic_energy": "S 88%", "motion": "stretches Au–S"}, {"frequency_cm-1": 223, "symmetry": "B1u (∥ c)", "relative_intensity": 93, "raman_active": false, "kinetic_energy": "S 83%"}, {"frequency_cm-1": 223, "symmetry": "Ag", "relative_intensity": null, "raman_active": true, "kinetic_energy": "S 84%"}, {"frequency_cm-1": 262, "symmetry": "B3g", "relative_intensity": null, "raman_active": true, "kinetic_energy": "S 98%"}]}, "ground_state": {"method": "r²SCAN+rVV10", "program": "dft", "energy_above_hull_meV_per_atom": 16, "magnetic_order": "none"}, "notes_on_the_results": {"notes": ["The second strongest line, at 223 cm⁻¹, is 93% as strong as the strongest, so a small error could make them change places.", "The Born charges, as means over directions and each element's atoms, are 2.97 for Ba, 3.81 for La, 0.71 for Au, −2.41 for Se and −2.68 for S. A line's dipole needn't follow from the mean Born charges, since their principal values run from 2.36 to 4.75 for La and from −3.12 to −2.16 for S.", "The polar mode at 9 cm⁻¹ is so soft that a small error in the forces would move it far.", "The lowest vibration at Γ, at 9 cm⁻¹, is too near zero to tell whether the crystal would distort."]}, "run_times": {"this_property": ["r²SCAN+rVV10 finite-difference Γ-point phonons with their ground state (12 atoms, 81 k-points): 2.0 min on 16 vCPUs (AMD EPYC).", "r²SCAN DFPT permittivity and Born charges with their ground state (12 atoms, 81 k-points, further k-points of its own for the field's response): 72 s on 16 vCPUs (AMD EPYC).", "Together these used 52 vCPU-minutes."]}}